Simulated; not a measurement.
{"formula": "LaPd4Ga2", "space_group": "P4_2/mnm", "property": "electric field gradients and quadrupole couplings", "method": {"name": "r²SCAN", "program": "our DFT code", "known_error": "In our tests on 74 crystals, 83 quadrupole couplings of various elements lay typically 10% from the measured ones, and within 25% four times in five, though small ones can be far off."}, "notes": ["The gradients are for atoms at rest. Vzz is the tensor's principal value of largest size. A coupling is the size of eQVzz/h, for the isotope's tabulated quadrupole moment Q (Stone, IAEA, INDC(NDS)-0833, 2021).", "The gradient at Pd is what is left of large parts that cancel. In our repeats of gradients over 0.3 × 10²¹ V/m² that passed our other checks, our DFT code's and VASP's sizes differed by over a quarter at 3 of 36 sites of Pd and 12 of 55 of Pt."], "caution": "Some of these results are doubtful; see the notes after them.", "structure": {"cell": {"a": 7.902, "c": 3.975}, "sites": [["La", "2a", 0, 0, 0], ["Pd", "8i", 0.1666, 0.5812, 0], ["Ga", "4f", 0.277, 0.277, 0]], "relaxed_in": "r²SCAN", "starting_structure": "a calculated one from the Alexandria database"}, "values": {"sites": {"La": {"Vzz_1e21_V_per_m2": 2.27, "asymmetry": 0.62, "isotope": "139La", "quadrupole_coupling_size_MHz": 11.3, "highest_NQR_line_MHz": 2.32}, "Pd": {"Vzz_1e21_V_per_m2": -4.32, "asymmetry": 0.23, "isotope": "105Pd", "quadrupole_coupling_size_MHz": 69.0, "highest_NQR_line_MHz": 20.5}, "Ga": {"Vzz_1e21_V_per_m2": 6.17, "asymmetry": 0.08, "Vzz_axis": "at right angles to c", "isotope": "69Ga", "quadrupole_coupling_size_MHz": 25.5, "highest_NQR_line_MHz": 12.8}}}, "ground_state": {"method": "r²SCAN", "program": "our DFT code", "energy_above_hull_meV_per_atom": 51, "magnetic_order": "none"}, "notes_on_the_results": {"notes": ["Among the atoms of Ga, Vzz lies along 2 different directions.", "By Löwdin's projections, Ga's p orbital along the axis of Vzz holds 0.67 electrons, and the two across it 0.78 each on average. These counts move charge from anions to cations, so they compare only between sites with like neighbours, and to about 0.03 electron. In our tests an imbalance of under 0.2 electron followed the gradient poorly.", "At La and Pd, a coarser mesh of k-points may change the gradient by up to a quarter, or by 0.04 × 10²¹ V/m² where it is small."]}, "run_times": {"this_property": ["Our DFT code, r²SCAN single point with electric field gradients (14 atoms, 704 k-points): 9 s on 16 vCPUs (AMD EPYC).", "Our DFT code, r²SCAN single point with electric field gradients (14 atoms, 350 k-points): 53 s on 4 vCPUs (Intel Xeon).", "Our DFT code, r²SCAN single point (14 atoms, 350 k-points): 80 s on 4 vCPUs (Intel Xeon).", "Together these used 11 vCPU-minutes."]}}